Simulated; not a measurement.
{"formula": "CaSiN2", "space_group": "Pbca", "property": "formation and cohesive energy", "units": {"formation energy": "eV per atom", "cohesive energy": "eV per atom"}, "notes": ["The measured volume is a single paper's, mostly at room temperature, and other papers' can differ from it by 1 or 2%.", "These energies are for 0 K, without zero-point motion, and without spin–orbit coupling unless their method names it.", "The starting structure is a measured one from the Crystallography Open Database, with 64 atoms in the primitive cell.", "A method without structure_from relaxed the crystal itself. Its time sums all of its runs on this crystal, with any search of magnetic orders. A method with structure_from starts from that ground state, whose runs its time leaves out, and so does one with relaxed_again_from, which then relaxes the crystal by its own method. Runs on elements and free atoms, which many crystals share, are mostly left out too. Machines differ, so like runs' times can differ severalfold. K-points are counted before symmetry."], "calculated": {"the local density approximation": [{"method": "LDA", "program": "our DFT code", "notes": ["Its PAW files were made for PBE, and in tests two programs' LDA formation energies typically differed by 0.01 eV per atom, and by 0.02 in oxides."], "values": {"formation energy": -1.58}, "volume_above_measured_percent": -3.8, "vCPU_hours": 0.5, "longest_run": "Our DFT code, LDA single point (64 atoms, 60 k-points): 30 s on 16 vCPUs (AMD EPYC)"}], "GGAs": [{"method": "AM05", "program": "VASP 6.6.1", "notes": ["H₂ and N₂ may have been run in smaller boxes in this functional, which moves their energies by about 4 and 3 meV per atom."], "values": {"formation energy": -1.264}, "volume_above_measured_percent": -0.7}, {"method": "BLYP", "program": "our DFT code", "values": {"formation energy": -1.188}, "volume_above_measured_percent": 4.4, "vCPU_hours": 0.65, "longest_run": "Our DFT code, BLYP relaxation (64 atoms, 16 k-points, 6 steps): 47 s on 16 vCPUs (Intel Xeon)"}, {"method": "PBE", "program": "VASP 6.6.1", "values": {"formation energy": -1.209}, "volume_above_measured_percent": 1.7}, {"method": "PBE", "program": "our DFT code", "values": {"formation energy": -1.203}, "volume_above_measured_percent": 1.8, "vCPU_hours": 0.47, "longest_run": "Our DFT code, PBE single point with band energies (64 atoms, 16 k-points, bands at 36 k-points): 27 s on 16 vCPUs (AMD EPYC)"}, {"method": "PBEsol", "program": "our DFT code", "values": {"formation energy": -1.356}, "volume_above_measured_percent": -1.0, "vCPU_hours": 0.51, "longest_run": "Our DFT code, PBEsol single point with band energies (64 atoms, 16 k-points, bands at 36 k-points): 40 s on 16 vCPUs (AMD EPYC)"}, {"method": "PBEsol", "program": "VASP 6.6.1", "values": {"formation energy": -1.366}, "volume_above_measured_percent": -1.0}, {"method": "revPBE", "program": "our DFT code", "values": {"formation energy": -1.055}, "volume_above_measured_percent": 3.8, "vCPU_hours": 0.69, "longest_run": "Our DFT code, revPBE single point (64 atoms, 16 k-points, spin-polarised): 49 s on 16 vCPUs (AMD EPYC)"}, {"method": "RPBE", "program": "our DFT code", "values": {"formation energy": -1.031}, "volume_above_measured_percent": 4.4, "vCPU_hours": 0.72, "longest_run": "Our DFT code, RPBE single point with band energies (64 atoms, 16 k-points, bands at 37 k-points): 71 s on 16 vCPUs (Intel Xeon)"}], "GGAs with dispersion forces": [{"method": "BEEF-vdW", "program": "VASP 6.6.1", "values": {"formation energy": -1.204}, "volume_above_measured_percent": 1.9}, {"method": "optB86b-vdW", "program": "VASP 6.6.1", "values": {"formation energy": -1.403}, "volume_above_measured_percent": -0.2}, {"method": "optB88-vdW", "program": "VASP 6.6.1", "values": {"formation energy": -1.421}, "volume_above_measured_percent": 0.5}, {"method": "PBE+D3", "program": "our DFT code", "values": {"formation energy": -1.36}, "volume_above_measured_percent": -1.1, "vCPU_hours": 0.57, "longest_run": "Our DFT code, PBE+D3 single point (64 atoms, 16 k-points, spin-polarised): 34 s on 16 vCPUs (AMD EPYC)"}, {"method": "rev-vdW-DF2", "program": "VASP 6.6.1", "values": {"formation energy": -1.379}, "volume_above_measured_percent": -0.1}, {"method": "revPBE+D3", "program": "our DFT code", "values": {"formation energy": -1.361}, "volume_above_measured_percent": -2.0, "vCPU_hours": 0.68, "longest_run": "Our DFT code, revPBE+D3 single point (64 atoms, 16 k-points, spin-polarised): 42 s on 16 vCPUs (Intel Xeon)"}, {"method": "rVV10", "program": "VASP 6.6.1", "values": {"formation energy": -1.302}, "volume_above_measured_percent": 2.1}, {"method": "vdW-DF-cx", "program": "VASP 6.6.1", "values": {"formation energy": -1.397}, "volume_above_measured_percent": -0.7}, {"method": "vdW-DF2", "program": "VASP 6.6.1", "values": {"formation energy": -1.256}, "volume_above_measured_percent": 4.9}, {"method": "vdW-DF3-opt2", "program": "VASP 6.6.1", "values": {"formation energy": -1.412}, "volume_above_measured_percent": -0.5}], "meta-GGAs": [{"method": "LAK", "program": "VASP 6.6.1", "values": {"formation energy": -1.348}, "volume_above_measured_percent": 0.5}, {"method": "MS2", "program": "VASP 6.6.1", "values": {"formation energy": -1.277}, "volume_above_measured_percent": -0.7}, {"method": "OFR2", "program": "VASP 6.6.1", "notes": ["In our tests this functional took one or more elements, which it isn't run on, to energies that seem too low by over 0.1 eV per atom. A compound could do the same."], "values": {"formation energy": -1.32}, "volume_above_measured_percent": -0.8}, {"method": "revTPSS", "program": "VASP 6.6.1", "notes": ["In our tests this functional took one or more elements, which it isn't run on, to energies that seem too low by over 0.1 eV per atom. A compound could do the same."], "values": {"formation energy": -1.304}, "volume_above_measured_percent": 0.0}, {"method": "r²SCAN", "program": "our DFT code", "values": {"formation energy": -1.434, "cohesive energy": 5.52}, "volume_above_measured_percent": -0.4, "vCPU_hours": 0.42, "H100_GPU_hours": 0.00088, "longest_run": "Our DFT code, r²SCAN single point (64 atoms, 16 k-points, spin-polarised): 80 s on 4 vCPUs (Intel Xeon 6975P-C)"}, {"method": "r²SCAN", "program": "VASP 6.6.1", "values": {"formation energy": -1.434, "cohesive energy": 5.51}, "volume_above_measured_percent": -0.6}, {"method": "r²SCAN", "program": "ABINIT 10.8.3", "notes": ["With this program's PAW files, the formation energies of some oxides, nitrides and fluorides lay 0.04 to 0.07 eV per atom from another program's in tests."], "values": {"formation energy": -1.437}, "volume_above_measured_percent": -0.7}, {"method": "r²SCAN+D3", "program": "our DFT code", "values": {"formation energy": -1.512}, "volume_above_measured_percent": -1.7, "vCPU_hours": 1.0, "longest_run": "Our DFT code, r²SCAN+D3 single point with band energies (64 atoms, 16 k-points, bands at 36 k-points): 94 s on 16 vCPUs (AMD EPYC)"}, {"method": "r²SCAN+D4", "program": "our DFT code", "values": {"formation energy": -1.486}, "volume_above_measured_percent": -1.3, "vCPU_hours": 0.58, "longest_run": "Our DFT code, r²SCAN+D4 single point (64 atoms, 60 k-points): 29 s on 16 vCPUs (AMD EPYC)"}, {"method": "r²SCAN+rVV10", "program": "our DFT code", "values": {"formation energy": -1.499, "cohesive energy": 5.65}, "volume_above_measured_percent": -1.1, "vCPU_hours": 0.55, "longest_run": "Our DFT code, r²SCAN+rVV10 single point with band energies (64 atoms, 16 k-points, bands at 36 k-points): 36 s on 16 vCPUs (AMD EPYC)"}, {"method": "r²SCAN-L", "program": "VASP 6.6.1", "notes": ["In our tests this functional took one or more elements, which it isn't run on, to energies that seem too low by over 0.1 eV per atom. A compound could do the same."], "values": {"formation energy": -1.318}, "volume_above_measured_percent": -0.8}, {"method": "SCAN", "program": "VASP 6.6.1", "values": {"formation energy": -1.446}, "volume_above_measured_percent": -1.0}], "hybrid functionals": [{"method": "B3LYP", "program": "our DFT code", "values": {"formation energy": -1.3}, "volume_above_measured_percent": 1.7, "vCPU_hours": 1.2, "H100_GPU_hours": 0.00088, "longest_run": "Our DFT code, B3LYP relaxation (64 atoms, 6 k-points, 5 steps): 81 s on 16 vCPUs (AMD EPYC)"}, {"method": "HSE06", "program": "our DFT code", "values": {"formation energy": -1.287}, "volume_above_measured_percent": -0.4, "vCPU_hours": 1.5, "H100_GPU_hours": 0.00088, "longest_run": "Our DFT code, r²SCAN single point with band energies (64 atoms, 16 k-points, bands at 36 k-points): 88 s on 4 vCPUs (AMD EPYC 9R45)"}, {"method": "HSE06", "program": "VASP 6.6.1", "values": {"formation energy": -1.298}, "volume_above_measured_percent": -0.8}, {"method": "HSE06+D3", "program": "our DFT code", "values": {"formation energy": -1.47}, "volume_above_measured_percent": -3.8, "vCPU_hours": 1.8, "longest_run": "Our DFT code, HSE06+D3 relaxation (64 atoms, 6 k-points, 6 steps): 2.1 min on 16 vCPUs (AMD EPYC)"}, {"method": "HSEsol", "program": "our DFT code", "values": {"formation energy": -1.41}, "volume_above_measured_percent": -2.3, "vCPU_hours": 6.6, "H100_GPU_hours": 0.00088, "longest_run": "Our DFT code, HSEsol relaxation (64 atoms, 6 k-points, 5 steps): 19 min on 16 vCPUs (AMD EPYC)"}, {"method": "PBE0", "program": "our DFT code", "values": {"formation energy": -1.298}, "volume_above_measured_percent": -0.5, "vCPU_hours": 1.4, "H100_GPU_hours": 0.00088, "longest_run": "Our DFT code, PBE0 relaxation (64 atoms, 6 k-points, 4 steps): 1.8 min on 16 vCPUs (AMD EPYC)"}, {"method": "r²SCAN0", "program": "our DFT code", "values": {"formation energy": -1.458}, "volume_above_measured_percent": -1.6, "vCPU_hours": 1.9, "H100_GPU_hours": 0.00088, "longest_run": "Our DFT code, r²SCAN0 relaxation (64 atoms, 6 k-points, 5 steps): 3.3 min on 16 vCPUs (Intel Xeon)"}, {"method": "r²SCANh", "program": "our DFT code", "values": {"formation energy": -1.444}, "volume_above_measured_percent": -0.9, "vCPU_hours": 1.6, "H100_GPU_hours": 0.00088, "longest_run": "Our DFT code, r²SCANh relaxation (64 atoms, 6 k-points, 4 steps): 1.9 min on 16 vCPUs (Intel Xeon)"}]}}